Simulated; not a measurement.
{"film": "amorphous SrTiO₃", "guest": "Hf", "charge": "+4", "method": "Plane-wave PAW DFT in our DFT code, at Γ, in fixed periodic cells with one added atom of the guest. Many starts were proposed by a learned potential, and r²SCAN found every structure here, with a cutoff of 330 eV, coarse grids and a held total spin. Energies are single points at those structures, with a free spin and the program's search for lower electronic states, in r²SCAN, r²SCAN+rVV10 and PBEsol at 570 eV, and in HSE06 and DD-PBE0 at 510 eV. (The cutoffs are smooth, and the program's warnings quote their upper ends, 10% higher.) Another method may prefer another site, spin or path than r²SCAN's. DD-PBE0 is PBE0 with 1/ε∞ of exact exchange, here 0.26. A full shell with a wide gap was tested for a magnetic state only in r²SCAN. There is no spin–orbit coupling, and no thermal or zero-point term. A cell's highest filled and lowest empty Kohn–Sham levels are given where they lie at the guest, shifted for its images, which can put them outside the gap.", "cells": "The film is modelled by 6 periodic cells, with no surface, which were chosen from 8 for a low energy and a wide gap. First the learned potential PET-MAD-S 1.6 quenched them from the melt at a median rate of about 60 K/ps, with springs to keep hot anions from pairing. r²SCAN, in an earlier build of our DFT code, then aged each by keeping whichever of over 100 local disturbances lowered it, and r²SCAN+rVV10 relaxed it to zero stress. This record uses 2 of them.", "check_against_measurements": "This film and charge haven't been checked. In the method's main check, which it missed, singly charged ions' barriers in SiO₂ and As₂Se₃ were about a quarter too low. Six looser comparisons were from 56% too low to 31% too high, and four disputed or doubtful measurements were missed by factors of 2 to 9.", "known_errors": "Cells' barriers scatter by a median 21% of their mean. A missed chain leaves a barrier too high, and a missed site too low. Searched twice as hard from another seed, 11 barriers under 2.8 eV moved by a mean of 7% (37% at worst). Higher ones are usually too high: 11 moved by a mean of 12% (39% at worst), mostly downwards. The RPA, at r²SCAN's structures, differed from 113 full shells' barriers by a mean of 4%, and VASP's r²SCAN from 14 barriers by 1%. In cells four times as large, 9 barriers at charge +1 moved by a mean of 1.4%, and 3 other saddles weren't found again. Real films have rarer and deeper traps, and other defects, than a few small cells do.", "film_alone": {"atoms_in_a_cell": {"O": 63, "Sr": 21, "Ti": 21}, "density_g_per_cm3": 4.22, "r²SCAN_permittivity_at_Γ_as_a_median_of_three_cells": {"static": 15.32, "optical": 3.8}, "gap_at_Γ_eV": {"r²SCAN": 3.57, "r²SCAN+rVV10": 3.56, "PBEsol": 3.17, "HSE06": 4.8, "DD-PBE0": 5.67}}, "definitions": "A cell's barrier is the highest top on the lowest chain of hops found that takes the guest from its lowest site to a site at least 10 Å away, and counts from the lowest site. The search, in r²SCAN, pulled the guest from the low sites in many directions, ran elastic bands between some of them, converged the saddles that mattered, and relaxed to both sides of each. The other methods were run only at the first site and r²SCAN's one or two highest tops, so they can miss their own highest. It's that atom's own barrier, with no field and no other defect. The charge is the whole cell's, and the barrier has no correction for its images. The film's strain energy is that of its atoms as they stand, with the guest taken away, over the untouched film. Its lasting change compares the last site with the first, each emptied and relaxed. Two of the film's atoms count as bonded up to 0.33 Å over their covalent radii's sum, unless both are Si, Ge, B or P and they share two or more N, O or C neighbours. A bond is listed as broken or made only if their distance also changes by over 0.5 Å, and a metal's contacts with metals, Si or Ge aren't listed.", "this_charge's_mean_energy_over_the_stablest_at_mid-gap_eV": {"r²SCAN": 0.0, "HSE06": 0.0}, "mean_barrier_eV": {"r²SCAN": 4.96, "r²SCAN+rVV10": 4.94, "PBEsol": 4.74, "HSE06": 5.27, "DD-PBE0": 5.29}, "methods_spread_percent_of_r²SCAN's": 11, "methods_agree_on_the_cells'_order": true, "rates": {"about": "log₁₀ of the rate a second of such a move, from each method's mean barrier, with an assumed prefactor of 10¹³ a second, no field, and the film and the charge unchanged. An error of 0.2 eV is 1.5 powers of ten at 400 °C.", "100 °C": {"r²SCAN": -54.0, "r²SCAN+rVV10": -53.7, "PBEsol": -51.0, "HSE06": -58.2, "DD-PBE0": -58.4, "r²SCAN's_slowest_and_fastest_cells": [-57.5, -50.3]}, "400 °C": {"r²SCAN": -24.1, "r²SCAN+rVV10": -24.0, "PBEsol": -22.5, "HSE06": -26.5, "DD-PBE0": -26.6, "r²SCAN's_slowest_and_fastest_cells": [-26.1, -22.1]}}, "by_cell": {"cell 1": {"search": "5 paths that a learned potential proposed, 569 pulls and 17 bands met 489 sites and 50 converged saddles, in 42,462 force calls, of which the last 10,095 gained little or nothing. It had gone on from a lower site that was found after it first ended.", "barrier_eV": {"r²SCAN": 4.69, "r²SCAN+rVV10": 4.68, "PBEsol": 4.66, "HSE06": 5.1, "DD-PBE0": 5.12}, "r²SCAN": {"lowest_site": {"film's_bonds_changed": {"broken": {"Sr–O": 25, "Ti–O": 9}, "made": {"Sr–O": 18, "Ti–O": 11}}, "neighbours_Å": "O 2.07, O 2.07, O 2.12, O 2.13, O 2.17, O 2.20, O 2.27", "guest's_Bader_charge_e": 2.68, "cell's_moment_μB": 0, "film's_strain_energy_eV": 9.13, "atoms_within_3.6_Å_of_the_guest_xyz": "O 1.57 -1.08 -0.80; O 1.01 -0.76 1.64; O -1.27 -0.91 -1.44; O -1.66 -0.68 1.15; O -1.44 1.62 0.11; O 0.16 1.05 -1.93; O 1.01 2.00 0.39; Ti -0.28 2.70 -1.07; Ti -2.20 1.02 1.80; Ti 2.33 -1.84 0.74; Ti -1.78 0.62 -2.44; Sr 0.30 -2.61 -2.23"}, "highest_top": {"distance_from_the_lowest_site_Å": 4.1, "film's_bonds_changed_since_then": {"broken": {"Sr–O": 15, "Ti–O": 2}, "made": {"Sr–O": 14}}, "neighbours_Å": "O 2.00, O 2.03, O 2.06, O 2.06, O 2.29, O 2.61, O 2.98", "guest's_Bader_charge_e": 2.62, "cell's_moment_μB": 0, "film's_strain_energy_eV": 11.51, "atoms_within_3.6_Å_of_the_guest_xyz": "O 1.20 0.78 -1.39; O 0.97 1.46 1.02; O -0.36 -0.64 1.92; O -2.00 0.47 -0.06; O -0.74 -1.99 -0.85; O 1.84 -1.85 -0.01; Ti -2.44 -1.19 -0.75; O -1.53 -0.50 -2.51; Ti 2.32 1.96 -0.30; Sr 2.36 -0.42 2.18; Sr -0.30 -3.10 1.35; O -2.65 -1.93 0.93; Ti -2.22 -0.90 2.56; Ti -0.19 -1.97 -2.94"}, "hops": [{"top_eV": 3.91, "top_is": "the highest point of a pull or a band, as no saddle converged", "neighbours_at_the_top_Å": "O 1.98, O 2.04, O 2.08, O 2.08, O 2.25, O 2.65", "next_site_eV": 2.08, "neighbours_there_Å": "O 1.99, O 2.01, O 2.05, O 2.12, O 2.24, O 2.64", "guest_moves_Å": 2.9, "film's_largest_move_Å": 1.9, "lesser_sites_passed": 4}, {"top_eV": 4.69, "top_is": "the highest point of a pull or a band, as no saddle converged", "neighbours_at_the_top_Å": "O 2.00, O 2.03, O 2.06, O 2.06, O 2.29, O 2.61, O 2.98", "next_site_eV": 1.13, "neighbours_there_Å": "O 2.00, O 2.00, O 2.02, O 2.11, O 2.29, O 2.38", "guest_moves_Å": 2.4, "film's_largest_move_Å": 2.5, "lesser_sites_passed": 6}, {"top_eV": 4.6, "neighbours_at_the_top_Å": "O 2.02, O 2.04, O 2.05, O 2.05, O 2.20, O 2.91", "next_site_eV": 3.36, "neighbours_there_Å": "O 1.94, O 2.04, O 2.04, O 2.07, O 2.11", "guest_moves_Å": 2.0, "film's_largest_move_Å": 1.9, "lesser_sites_passed": 3}, {"top_eV": 4.58, "top_is": "the highest point of a pull or a band, as no saddle converged", "neighbours_at_the_top_Å": "O 1.97, O 2.02, O 2.04, O 2.07, O 2.11, O 2.93", "next_site_eV": 1.63, "neighbours_there_Å": "O 1.99, O 2.03, O 2.18, O 2.18, O 2.19, O 2.22, O 2.40", "guest_moves_Å": 3.5, "film's_largest_move_Å": 2.2, "lesser_sites_passed": 4}, {"top_eV": 4.17, "top_is": "the highest point of a pull or a band, as no saddle converged", "neighbours_at_the_top_Å": "O 1.92, O 1.99, O 2.01, O 2.04, O 2.47", "next_site_eV": 2.48, "neighbours_there_Å": "O 1.99, O 2.00, O 2.08, O 2.11, O 2.21, O 2.30", "guest_moves_Å": 1.3, "film's_largest_move_Å": 1.8, "lesser_sites_passed": 1}, {"top_eV": 4.1, "neighbours_at_the_top_Å": "O 1.99, O 2.01, O 2.02, O 2.06, O 2.11, O 2.96", "next_site_eV": 3.64, "neighbours_there_Å": "O 1.99, O 2.02, O 2.06, O 2.08, O 2.14, O 2.31", "guest_moves_Å": 3.4, "film's_largest_move_Å": 2.5, "lesser_sites_passed": 5}], "film's_bonds_changed_at_the_end": {"broken": {"Sr–O": 26, "Ti–O": 11}, "made": {"Ti–O": 14, "Sr–O": 26}}, "lasting_change_in_the_film_eV": 2.31}}, "cell 2": {"search": "15 paths that a learned potential proposed, 363 pulls and 6 bands met 312 sites and 55 converged saddles, in 25,760 force calls, of which the last 5,725 gained little or nothing. It had gone on from a lower site that was found after it first ended.", "barrier_eV": {"r²SCAN": 5.22, "r²SCAN+rVV10": 5.2, "PBEsol": 4.83, "HSE06": 5.43, "DD-PBE0": 5.45}, "r²SCAN": {"lowest_site": {"film's_bonds_changed": {"broken": {"Ti–O": 24, "Sr–O": 60}, "made": {"Sr–O": 56, "Ti–O": 18}}, "neighbours_Å": "O 2.06, O 2.08, O 2.10, O 2.11, O 2.14, O 2.15", "guest's_Bader_charge_e": 2.7, "cell's_moment_μB": 0, "film's_strain_energy_eV": 8.16, "atoms_within_3.6_Å_of_the_guest_xyz": "O -0.60 -1.96 -0.24; O -1.80 0.49 0.93; O 0.78 -0.60 -1.85; O 0.57 1.37 1.49; O 1.60 -0.89 1.10; O -0.30 1.70 -1.29; Ti 0.34 -2.42 -1.89; Ti 1.79 0.28 2.73; Ti -1.02 2.04 2.41; O -3.20 0.47 -1.37"}, "highest_top": {"distance_from_the_lowest_site_Å": 4.6, "film's_bonds_changed_since_then": {"broken": {"Sr–O": 25, "Ti–O": 10}, "made": {"Sr–O": 27, "Ti–O": 11}}, "neighbours_Å": "O 1.92, O 2.00, O 2.12, O 2.15, O 2.19, O 2.53, Ti 2.62", "guest's_Bader_charge_e": 2.55, "cell's_moment_μB": 0, "film's_strain_energy_eV": 10.48, "atoms_within_3.6_Å_of_the_guest_xyz": "O -1.73 -0.80 0.23; O -0.11 1.49 1.33; O 1.30 -0.09 -1.67; O 1.87 -0.23 1.02; O 0.39 -2.15 -0.15; O -1.00 -0.10 -2.33; Ti 0.18 -1.68 -2.01; Ti 1.38 0.68 2.51; O 0.16 -0.60 3.03; Sr 2.43 1.92 -0.52; Sr -2.23 0.15 2.34; Ti -1.62 -2.87 0.27; Ti 0.06 1.21 -3.19"}, "hops": [{"top_eV": 3.1, "top_is": "the highest point of a pull or a band, as no saddle converged", "neighbours_at_the_top_Å": "O 1.96, O 1.99, O 2.04, O 2.07, O 2.38, O 2.59, O 2.90", "next_site_eV": 2.44, "neighbours_there_Å": "O 2.02, O 2.04, O 2.09, O 2.12, O 2.14, O 2.30", "guest_moves_Å": 2.6, "film's_largest_move_Å": 2.0, "lesser_sites_passed": 1}, {"top_eV": 3.49, "neighbours_at_the_top_Å": "O 2.00, O 2.01, O 2.02, O 2.18, O 2.22, O 2.26", "next_site_eV": 2.67, "neighbours_there_Å": "O 1.99, O 2.04, O 2.06, O 2.06, O 2.12, O 2.16", "guest_moves_Å": 2.0, "film's_largest_move_Å": 2.0, "lesser_sites_passed": 5}, {"top_eV": 5.22, "neighbours_at_the_top_Å": "O 1.92, O 2.00, O 2.12, O 2.15, O 2.19, O 2.53, Ti 2.62", "next_site_eV": 1.78, "neighbours_there_Å": "O 1.97, O 2.05, O 2.07, O 2.08, O 2.12, O 2.17", "guest_moves_Å": 3.2, "film's_largest_move_Å": 1.5, "lesser_sites_passed": 3}, {"top_eV": 4.23, "top_is": "the highest point of a pull or a band, as no saddle converged", "neighbours_at_the_top_Å": "O 2.01, O 2.03, O 2.05, O 2.07, O 2.08, O 2.25", "next_site_eV": 0.45, "neighbours_there_Å": "O 1.96, O 2.01, O 2.02, O 2.13, O 2.28, O 2.33", "guest_moves_Å": 2.7, "film's_largest_move_Å": 2.7, "lesser_sites_passed": 8}, {"top_eV": 3.84, "top_is": "the highest point of a pull or a band, as no saddle converged", "neighbours_at_the_top_Å": "O 1.87, O 1.98, O 2.17, O 2.31, O 2.50, O 2.84, O 2.85", "next_site_eV": 1.6, "neighbours_there_Å": "O 1.95, O 1.98, O 2.07, O 2.15, O 2.27, O 2.47", "guest_moves_Å": 1.9, "film's_largest_move_Å": 1.8, "lesser_sites_passed": 1}, {"top_eV": 3.44, "neighbours_at_the_top_Å": "O 1.89, O 2.05, O 2.16, O 2.21, O 2.29, O 2.59", "next_site_eV": 2.9, "neighbours_there_Å": "O 1.92, O 2.10, O 2.10, O 2.15, O 2.18, O 2.43", "guest_moves_Å": 1.8, "film's_largest_move_Å": 1.4}], "film's_bonds_changed_at_the_end": {"broken": {"Sr–O": 36, "Ti–O": 20}, "made": {"Sr–O": 38, "Ti–O": 17}}, "lasting_change_in_the_film_eV": -0.05}}}, "doubts": ["Some of these results are doubtful; see the notes after them."], "notes_on_the_results": {"doubts": ["The highest top in cell 1 is the highest point of a pull or a band, as no saddle converged, so it's rough, and more often too high than too low.", "In cell 1 the guest leaves the film damaged, so a lower way probably exists, which may be a collective one."]}, "run_times": ["further relaxations at one charge, in r²SCAN at the searches' cutoff, in our DFT code, 2 runs (106 atoms): 79 to 94 s each on one H100.", "a stretch of the search for hops, in r²SCAN at the searches' cutoff, in our DFT code, 9 runs (106 atoms): 319 to 2,382 s each on one H100.", "searches for saddles and their ends with a learned potential, and not DFT, 8 runs (106 atoms): 607 to 1,021 s each on one shared H100.", "saddles from proposed paths, in r²SCAN at the searches' cutoff, in our DFT code, 3 runs (106 atoms): 79 to 229 s each on one H100.", "relaxations of the film with the guest taken out, in r²SCAN at the searches' cutoff, in our DFT code, 4 runs (105 atoms): 496 to 974 s each on 4 vCPUs (AMD EPYC 9755).", "single points in r²SCAN, with the search for lower states, in our DFT code, 10 runs (105 to 106 atoms): 97 to 838 s each on 8 vCPUs (AMD EPYC 9755).", "single points in r²SCAN, then r²SCAN+rVV10, then PBEsol, with the search for lower states, in our DFT code, 5 runs (106 atoms): 188 to 235 s each on 8 vCPUs (AMD EPYC 9755).", "single points in HSE06, then DD-PBE0, with the search for lower states, in our DFT code, 5 runs (106 atoms): 17 to 29 s each on one H100."]}